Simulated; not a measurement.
{"formula": "Zr6IrZn3", "space_group": "P2_1/m", "property": "magnetic ground state among collinear orders", "method": {"name": "r²SCAN", "program": "dft", "known_error": "On metals with no moment on V to Ni or in an f shell in our tests, it told rightly whether a magnet has a net moment or is an antiferromagnet in 4 of 7, gave moments to 7 of 18 that have no magnetic order, and made weak magnets' moments several times too large. Its competing phases and elements may have used any of our builds. Put on one zero, their energies agreed within 0.13 meV per atom in nine of ten, but about one magnetic run in fifty ended in another state."}, "notes": ["The moments are spins alone, and a site's is that within a sphere whose radius is about 0.4 of its atom's shortest bond.", "A label such as Zr1 counts that element's sites, in the structure's order.", "The values with spin–orbit coupling rest on a further run, with no atom moved and the spins started along c. All the others leave it out."], "structure": {"cell": {"a": 8.192, "b": 4.809, "c": 10.167, "beta": 106.91}, "sites": [["Zr", "2e", 0.0446, 0.25, 0.4088], ["Zr", "2e", 0.2569, 0.25, 0.9927], ["Zr", "2e", 0.3699, 0.25, 0.3227], ["Zr", "2e", 0.4146, 0.25, 0.625], ["Zr", "2e", 0.6615, 0.25, 0.1954], ["Zr", "2e", 0.8356, 0.25, 0.8213], ["Ir", "2e", 0.5493, 0.25, 0.9051], ["Zn", "2e", 0.1058, 0.25, 0.7024], ["Zn", "2e", 0.7317, 0.25, 0.5222], ["Zn", "2e", 0.978, 0.25, 0.1181]], "relaxed_in": "r²SCAN", "starting_structure": "a calculated one from the Alexandria database"}, "values": {"magnetic_order": "antiferromagnetic", "kind_of_order_is_decided_in_this_method": false, "net_moment_μB_per_formula_unit": 0.0, "site_moments_μB": {"Zr1": [0.05, -0.05], "Zr2": [0.05, -0.05], "Zr3": [0.36, -0.36], "Zr6": [0.05, -0.05]}, "with_spin_orbit": {"sizes_of_spin_moments_μB": {"Zr": {"from": 0.01, "to": 0.4}}}, "without_it_on_the_same_k_points": {"sizes_of_spin_moments_μB": {"Zr": {"from": 0.01, "to": 0.4}}}}, "ground_state": {"method": "r²SCAN", "program": "dft", "energy_above_hull_meV_per_atom": 89}, "notes_on_the_results": {"notes": ["The magnetic order is undecided, since the lowest states are too close to rank with confidence. The values are for one of them. Spins are opposed in all of the Zr3–Zr3 pairs at 4.34 Å and in none at 4.81 Å. The spins form alternating (102) layers, 3.7 Å apart. Only some starts reach its moments, and DFT often gives such a metal moments that the real one lacks, so this one's may not be real.", "This is the lowest state found from 12 collinear starts. With the two compared states relaxed and with the full k-points, this state lies 3.7 meV per magnetic atom below the state without moments. The atoms that count as magnetic here are 1/6 of the Zr."]}}